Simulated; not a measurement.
{"material": "ScB₁₂ on diamond(111)", "family": "contacts to diamond", "design": {"semiconductor": "diamond", "face": "(111)", "contact": "ScB12", "termination": null}, "name": "ScB₁₂ on diamond(111)", "semiconductor": "diamond", "semiconductor_face": "(111)", "contact": "ScB12", "contact_structure": "relaxed from COD 1511397", "contact_space_group": "Fm-3m", "spin": "none, so any magnetic order is left out", "terminating_element": null, "segregated_element": null, "method": "Periodic cells of alternating semiconductor and contact, each with two interfaces and its own orientation of the contact, which takes the strain. The learned potential PET-MAD chose each cell's endings and arrangement. Our DFT code then relaxed all but the semiconductor's middle in r²SCAN (PAW, 480 eV). A barrier joins r²SCAN's Fermi level to the bulk's HSE06 band edges through the electrostatic potential in that middle, with spin–orbit coupling in the valence edge. It and the interface energy are means of the cell's two interfaces. The interface energy is against the bulk semiconductor and the strained contact, whose strain energy is the learned potential's, at the chemical potentials given, which are in the middle of any range that is left free, and against the pure element for any added atoms. That with no reservoir has each cell at the potentials that favour it least, of those that the two crystals allow. A relaxation has settled once its forces are under 0.12 eV/Å and the next step promises under 0.03 eV, or once they are under 0.35 eV/Å and two steps have gained under 0.03 eV.", "check_against_measurements": {"summary": "This method failed its comparison with measurements on such contacts. Against published hole barriers of 38 contacts on bare or terminated diamond, it was 0.62 eV off (root mean square), and 0.31 eV too high on average. The difference between two contacts or terminations was 0.66 eV off, which ties with the 0.67 eV of predicting none. Compounds and interface energies are unchecked. That comparison came before terminated faces were made to keep their order, and a rerun of most of those cases was no better. The calculated gap is 5.30 eV, against a measured 5.47 (as quoted by Baumann and Nemanich, Journal of Applied Physics 83, 2072, 1998). So these values are this method's, and aren't known to be a real contact's.", "properties": {}}, "notes": ["every interface is clean and at 0 K; the search lets the outer 3 to 4 Å of each crystal mix, which for a reactive metal can take up most or all of the contact, as that may be only 11 Å thick", "the search is short and can miss the lowest arrangement, and the barriers have no image lowering or band bending", "the k-mesh is shifted to leave out the zone's centre, so states at a band's very edge aren't sampled; a negative barrier means that the Fermi level lies in the band, and its size is rough", "VASP supplied the band edges' small steps from the k-mesh to the true extrema, and the spin–orbit shift"], "caution": "Some of these results are doubtful; see the notes after them.", "electron_barrier_eV": 4.71, "hole_barrier_eV": 0.58, "hse06_band_gap_eV": 5.3, "interface_energy_J_per_m2": 1.72, "interface_energy_with_no_reservoir_J_per_m2": 2.2, "values_are": "means over the cells", "cells_without_a_result": 0, "barrier_standard_error_eV": 0.18, "barrier_standard_error_is": "from these cells' scatter", "chemical_potentials_against_the_elements_eV": {"C": 0.0, "Sc": -1.49, "B": -0.12}, "cells": [{"contact_face": "(111)", "contact_strains_percent": [-3.8, -3.8], "area_angstrom2": 22.0, "formula": "C62B36Sc4", "electron_barrier_eV": 4.9, "hole_barrier_eV": 0.4, "interface_energy_J_per_m2": 1.58, "k_mesh": [6, 6, 1], "largest_force_eV_per_angstrom": 0.274, "relaxation_settled": true, "thickest_mixed_layer_angstrom": 0.0, "contact_atoms": 40, "contact_atoms_over_3.6_angstrom_from_the_semiconductors": 20, "structure_from_the_learned_potential": {"lattice_angstrom": [[5.035, 0.0, 0.0], [-2.518, 4.361, 0.0], [0.02, -1.469, 29.872]], "species": ["B", "B", "B", "B", "B", "B", "B", "B", "B", "Sc", "C", "C", "C", "C", "C", "C", "C", "C", "C", "C", "C", "C", "C", "C", "C", "C", "C", "C", "C", "C", "C", "C", "C", "C", "C", "C", "C", "C", "C", "C", "C", "C", "C", "C", "C", "C", "C", "C", "C", "C", "C", "C", "C", "C", "C", "C", "C", "C", "C", "C", "C", "C", "C", "C", "C", "C", "C", "C", "C", "C", "C", "C", "Sc", "B", "B", "B", "B", "B", "B", "B", "B", "B", "B", "B", "B", "Sc", "B", "B", "B", "B", "B", "B", "B", "B", "B", "B", "B", "B", "Sc", "B", "B", "B"], "cartesian_positions_angstrom": [[-1.669, 4.339, -10.677], [1.736, 4.341, -10.671], [1.71, 1.463, -10.661], [0.894, 2.873, -10.636], [3.419, 1.46, -10.597], [-0.802, 2.872, -10.593], [0.895, 3.868, -9.172], [-0.87, 3.874, -9.159], [2.526, 1.026, -9.15], [0.031, 1.455, -8.691], [1.725, 3.391, -7.915], [2.526, 1.999, -7.907], [-1.705, 3.391, -7.908], [2.523, 1.52, -6.438], [1.308, 3.626, -6.441], [-1.293, 3.628, -6.438], [0.008, 1.471, -6.383], [0.008, 4.377, -6.036], [1.259, 2.194, -5.875], [2.526, 4.387, -5.877], [-1.243, 2.194, -5.879], [2.524, 0.015, -4.403], [1.266, 2.195, -4.348], [2.523, 4.369, -4.348], [3.776, 2.19, -4.345], [1.266, 0.74, -3.862], [0.006, 2.924, -3.86], [3.782, 0.733, -3.854], [2.52, 2.921, -3.834], [1.259, 0.727, -2.313], [0.0, 2.907, -2.313], [3.777, 0.727, -2.313], [2.518, 2.907, -2.313], [2.518, 1.454, -1.799], [1.259, 3.634, -1.799], [0.0, 1.454, -1.799], [-1.259, 3.634, -1.799], [2.518, 1.454, -0.257], [1.259, 3.634, -0.257], [0.0, 1.454, -0.257], [-1.259, 3.634, -0.257], [-1.259, 2.18, 0.257], [-2.518, 4.361, 0.257], [1.259, 2.18, 0.257], [0.0, 4.361, 0.257], [-1.259, 2.18, 1.799], [-2.518, 4.361, 1.799], [1.259, 2.18, 1.799], [0.0, 4.361, 1.799], [0.0, 2.907, 2.313], [1.259, 0.727, 2.313], [2.518, 2.907, 2.313], [3.777, 0.727, 2.313], [0.002, 2.909, 3.836], [1.263, 0.728, 3.857], [2.519, 2.905, 3.859], [3.774, 0.732, 3.861], [-1.255, 3.634, 4.353], [1.258, 3.635, 4.354], [0.004, 1.458, 4.353], [2.515, 1.454, 4.411], [-1.261, 3.643, 5.886], [1.27, 3.639, 5.883], [0.006, 1.448, 5.885], [2.524, 1.456, 6.045], [-2.517, 4.362, 6.385], [1.222, 2.208, 6.444], [-1.212, 2.208, 6.446], [0.007, 4.315, 6.445], [0.812, 2.449, 7.915], [-0.797, 2.45, 7.916], [0.005, 3.84, 7.918], [-2.502, 4.346, 8.694], [1.652, 1.958, 9.157], [3.402, 1.966, 9.166], [2.52, 0.434, 9.177], [-0.79, 1.418, 10.604], [0.838, 1.418, 10.616], [0.877, 4.312, 10.628], [1.69, 2.902, 10.646], [-0.818, 4.308, 10.682], [-1.634, 2.894, 10.688], [3.397, 0.956, 12.056], [1.66, 0.965, 12.102], [2.515, 2.442, 12.128], [0.012, 2.884, 12.683], [4.221, 0.477, 13.416], [0.873, 0.531, 13.521], [2.504, 3.328, 13.562], [0.957, 4.147, 14.777], [-0.685, 4.179, 14.803], [-0.695, 1.341, 14.902], [-1.519, 2.743, 14.91], [1.864, 2.73, 15.116], [1.054, 1.291, 15.12], [-1.593, 3.844, 16.31], [1.665, 3.891, 16.383], [0.03, 0.965, 16.444], [2.574, 1.44, 17.191], [-0.83, 3.396, 17.743], [0.88, 3.426, 17.787], [0.033, 1.907, 17.815]]}, "structure_relaxed_in_r2scan": {"lattice_angstrom": [[5.035, 0.0, 0.0], [-2.518, 4.361, 0.0], [0.013, -1.419, 29.897]], "species": ["B", "B", "B", "B", "B", "B", "B", "B", "B", "Sc", "C", "C", "C", "C", "C", "C", "C", "C", "C", "C", "C", "C", "C", "C", "C", "C", "C", "C", "C", "C", "C", "C", "C", "C", "C", "C", "C", "C", "C", "C", "C", "C", "C", "C", "C", "C", "C", "C", "C", "C", "C", "C", "C", "C", "C", "C", "C", "C", "C", "C", "C", "C", "C", "C", "C", "C", "C", "C", "C", "C", "C", "C", "Sc", "B", "B", "B", "B", "B", "B", "B", "B", "B", "B", "B", "B", "Sc", "B", "B", "B", "B", "B", "B", "B", "B", "B", "B", "B", "B", "Sc", "B", "B", "B"], "cartesian_positions_angstrom": [[-1.65, 4.324, -10.681], [1.762, 4.324, -10.681], [1.728, 1.46, -10.666], [0.913, 2.862, -10.655], [3.435, 1.444, -10.613], [-0.792, 2.851, -10.6], [0.914, 3.852, -9.186], [-0.861, 3.852, -9.172], [2.538, 1.02, -9.168], [0.047, 1.438, -8.712], [1.734, 3.377, -7.917], [2.536, 1.992, -7.916], [-1.704, 3.37, -7.92], [2.52, 1.51, -6.436], [1.307, 3.615, -6.436], [-1.293, 3.612, -6.438], [0.013, 1.457, -6.405], [0.006, 4.368, -6.043], [1.256, 2.183, -5.87], [2.527, 4.374, -5.878], [-1.24, 2.176, -5.885], [2.521, 0.004, -4.401], [1.263, 2.185, -4.346], [2.516, 4.363, -4.352], [3.777, 2.186, -4.36], [1.263, 0.726, -3.861], [0.001, 2.913, -3.859], [3.776, 0.734, -3.858], [2.522, 2.911, -3.841], [1.259, 0.727, -2.313], [0.0, 2.907, -2.313], [3.777, 0.727, -2.313], [2.518, 2.907, -2.313], [2.518, 1.454, -1.799], [1.259, 3.634, -1.799], [0.0, 1.454, -1.799], [-1.259, 3.634, -1.799], [2.518, 1.454, -0.257], [1.259, 3.634, -0.257], [0.0, 1.454, -0.257], [-1.259, 3.634, -0.257], [-1.259, 2.18, 0.257], [-2.518, 4.361, 0.257], [1.259, 2.18, 0.257], [0.0, 4.361, 0.257], [-1.259, 2.18, 1.799], [-2.518, 4.361, 1.799], [1.259, 2.18, 1.799], [0.0, 4.361, 1.799], [0.0, 2.907, 2.313], [1.259, 0.727, 2.313], [2.518, 2.907, 2.313], [3.777, 0.727, 2.313], [0.004, 2.908, 3.842], [1.27, 0.732, 3.857], [2.517, 2.905, 3.858], [3.78, 0.734, 3.858], [-1.256, 3.635, 4.351], [1.261, 3.638, 4.355], [0.01, 1.455, 4.358], [2.524, 1.456, 4.41], [-1.257, 3.641, 5.877], [1.278, 3.639, 5.879], [0.01, 1.447, 5.883], [2.529, 1.453, 6.051], [-2.507, 4.362, 6.406], [1.228, 2.207, 6.443], [-1.205, 2.208, 6.444], [0.011, 4.309, 6.441], [0.812, 2.444, 7.922], [-0.786, 2.449, 7.924], [0.007, 3.825, 7.922], [-2.51, 4.352, 8.718], [1.65, 1.962, 9.176], [3.412, 1.962, 9.176], [2.524, 0.422, 9.184], [-0.791, 1.432, 10.614], [0.828, 1.43, 10.633], [0.859, 4.317, 10.654], [1.669, 2.91, 10.669], [-0.838, 4.31, 10.663], [-1.649, 2.902, 10.68], [3.413, 0.982, 12.07], [1.674, 0.946, 12.098], [2.51, 2.452, 12.138], [0.02, 2.882, 12.686], [4.246, 0.515, 13.449], [0.897, 0.498, 13.507], [2.485, 3.335, 13.575], [0.947, 4.138, 14.771], [-0.694, 4.164, 14.798], [-0.752, 1.338, 14.962], [-1.553, 2.75, 14.951], [1.822, 2.715, 15.101], [1.027, 1.277, 15.12], [-1.567, 3.913, 16.321], [1.674, 3.896, 16.376], [0.008, 0.985, 16.461], [2.588, 1.466, 17.214], [-0.812, 3.443, 17.766], [0.905, 3.437, 17.798], [0.027, 1.933, 17.83]]}}, {"contact_face": "(111)", "contact_strains_percent": [-3.8, -3.8], "area_angstrom2": 22.0, "formula": "C75B39Sc4", "electron_barrier_eV": 4.53, "hole_barrier_eV": 0.77, "interface_energy_J_per_m2": 1.86, "rough_electron_barriers_at_the_semiconductors_upper_and_lower_faces_from_the_field_in_its_middle_eV": [4.46, 4.6], "k_mesh": [6, 6, 1], "largest_force_eV_per_angstrom": 0.271, "relaxation_settled": true, "thickest_mixed_layer_angstrom": 0.0, "contact_atoms": 43, "contact_atoms_over_3.6_angstrom_from_the_semiconductors": 26, "structure_from_the_learned_potential": {"lattice_angstrom": [[5.035, 0.0, 0.0], [-2.518, 4.361, 0.0], [1.27, 2.112, 34.225]], "species": ["B", "B", "B", "B", "B", "B", "B", "B", "B", "Sc", "C", "C", "C", "C", "C", "C", "C", "C", "C", "C", "C", "C", "C", "C", "C", "C", "C", "C", "C", "C", "C", "C", "C", "C", "C", "C", "C", "C", "C", "C", "C", "C", "C", "C", "C", "C", "C", "C", "C", "C", "C", "C", "C", "C", "C", "C", "C", "C", "C", "C", "C", "C", "C", "C", "C", "C", "C", "C", "C", "C", "C", "C", "C", "C", "C", "C", "C", "C", "C", "C", "C", "C", "C", "C", "C", "B", "B", "B", "Sc", "B", "B", "B", "B", "B", "B", "B", "B", "B", "B", "B", "B", "Sc", "B", "B", "B", "B", "B", "B", "B", "B", "B", "B", "B", "B", "Sc", "B", "B", "B"], "cartesian_positions_angstrom": [[4.153, 1.447, -12.72], [3.339, 2.863, -12.723], [0.833, 1.442, -12.701], [1.646, 2.854, -12.674], [-0.828, 4.328, -12.654], [0.8, 4.328, -12.649], [2.514, 3.338, -11.214], [4.16, 0.51, -11.203], [0.871, 0.503, -11.195], [-0.013, 2.892, -10.777], [2.51, 2.387, -9.947], [1.707, 0.994, -9.946], [3.314, 0.995, -9.957], [-0.008, 2.919, -8.505], [2.514, 2.864, -8.484], [3.729, 0.764, -8.49], [1.296, 0.758, -8.483], [-1.253, 3.635, -8.014], [-0.002, 1.48, -8.019], [1.242, 3.635, -8.023], [2.511, 1.458, -7.858], [-1.257, 3.639, -6.431], [-0.002, 1.446, -6.436], [1.264, 3.64, -6.438], [2.523, 1.456, -6.378], [-2.514, 4.359, -5.919], [1.252, 2.183, -5.904], [0.002, 4.356, -5.902], [-1.25, 2.188, -5.904], [5.036, -0.003, -4.37], [1.257, 2.185, -4.362], [0.003, 4.358, -4.365], [-1.252, 2.184, -4.365], [1.26, 0.727, -3.86], [0.001, 2.91, -3.851], [3.779, 0.728, -3.856], [2.52, 2.905, -3.855], [1.259, 0.727, -2.313], [0.0, 2.907, -2.313], [3.777, 0.727, -2.313], [2.518, 2.907, -2.313], [2.518, 1.454, -1.799], [1.259, 3.634, -1.799], [0.0, 1.454, -1.799], [-1.259, 3.634, -1.799], [2.518, 1.454, -0.257], [1.259, 3.634, -0.257], [0.0, 1.454, -0.257], [-1.259, 3.634, -0.257], [-1.259, 2.18, 0.257], [-2.518, 4.361, 0.257], [1.259, 2.18, 0.257], [0.0, 4.361, 0.257], [-1.259, 2.18, 1.799], [-2.518, 4.361, 1.799], [1.259, 2.18, 1.799], [0.0, 4.361, 1.799], [0.0, 2.907, 2.313], [1.259, 0.727, 2.313], [2.518, 2.907, 2.313], [3.777, 0.727, 2.313], [-0.004, 2.908, 3.859], [1.256, 0.73, 3.854], [2.516, 2.915, 3.859], [3.772, 0.728, 3.854], [1.254, 3.64, 4.366], [2.518, 1.456, 4.37], [-0.006, 1.452, 4.366], [-1.257, 3.639, 4.375], [1.252, 3.646, 5.909], [2.518, 1.455, 5.912], [-0.003, 1.448, 5.912], [-1.265, 3.634, 5.923], [1.256, 2.189, 6.4], [-0.01, 4.362, 6.425], [-2.521, 4.356, 6.425], [-1.259, 2.183, 6.428], [1.25, 2.184, 7.907], [-2.536, 4.358, 8.007], [-0.01, 4.366, 8.012], [-1.262, 2.174, 8.019], [3.766, 0.722, 8.443], [1.242, 0.747, 8.478], [0.008, 2.904, 8.494], [2.497, 2.896, 8.49], [1.255, 1.156, 10.046], [0.385, 2.677, 10.064], [2.126, 2.68, 10.066], [3.763, 0.682, 10.86], [1.252, 0.224, 11.414], [-0.382, 3.118, 11.489], [2.884, 3.108, 11.504], [0.359, 0.603, 12.86], [-0.451, 2.027, 12.864], [2.904, 2.025, 12.895], [2.091, 0.606, 12.91], [2.059, 3.473, 13.036], [0.416, 3.471, 13.038], [-1.27, 2.569, 14.325], [-2.104, 4.108, 14.401], [-0.409, 4.077, 14.437], [1.236, 2.094, 15.006], [3.766, 1.628, 15.708], [4.673, 0.204, 15.82], [2.878, 0.166, 15.866], [2.794, 1.936, 17.069], [1.994, 3.376, 17.096], [-0.469, 1.962, 17.21], [0.338, 3.374, 17.222], [2.027, 0.442, 17.415], [0.373, 0.423, 17.419], [1.253, 3.992, 18.615], [2.939, 1.206, 18.677], [-0.414, 1.136, 18.75], [-1.251, 3.546, 19.501], [1.249, 3.109, 20.052], [2.144, 1.652, 20.086], [0.404, 1.604, 20.124]]}, "structure_relaxed_in_r2scan": {"lattice_angstrom": [[5.035, 0.0, 0.0], [-2.518, 4.361, 0.0], [1.268, 2.142, 34.277]], "species": ["B", "B", "B", "B", "B", "B", "B", "B", "B", "Sc", "C", "C", "C", "C", "C", "C", "C", "C", "C", "C", "C", "C", "C", "C", "C", "C", "C", "C", "C", "C", "C", "C", "C", "C", "C", "C", "C", "C", "C", "C", "C", "C", "C", "C", "C", "C", "C", "C", "C", "C", "C", "C", "C", "C", "C", "C", "C", "C", "C", "C", "C", "C", "C", "C", "C", "C", "C", "C", "C", "C", "C", "C", "C", "C", "C", "C", "C", "C", "C", "C", "C", "C", "C", "C", "C", "B", "B", "B", "Sc", "B", "B", "B", "B", "B", "B", "B", "B", "B", "B", "B", "B", "Sc", "B", "B", "B", "B", "B", "B", "B", "B", "B", "B", "B", "B", "Sc", "B", "B", "B"], "cartesian_positions_angstrom": [[4.166, 1.46, -12.715], [3.354, 2.866, -12.693], [0.846, 1.464, -12.703], [1.659, 2.873, -12.694], [-0.822, 4.35, -12.664], [0.796, 4.35, -12.667], [2.516, 3.332, -11.213], [4.147, 0.509, -11.209], [0.88, 0.514, -11.205], [-0.013, 2.905, -10.78], [2.516, 2.374, -9.95], [1.712, 0.993, -9.944], [3.319, 0.99, -9.947], [-0.003, 2.911, -8.512], [2.514, 2.862, -8.48], [3.738, 0.746, -8.475], [1.294, 0.75, -8.471], [-1.251, 3.627, -8.023], [-0.004, 1.471, -8.022], [1.244, 3.625, -8.017], [2.518, 1.454, -7.853], [-1.264, 3.636, -6.442], [0.002, 1.444, -6.441], [1.258, 3.638, -6.435], [2.516, 1.451, -6.376], [-2.519, 4.357, -5.92], [1.252, 2.183, -5.91], [-0.005, 4.353, -5.904], [-1.252, 2.182, -5.918], [5.033, -0.003, -4.37], [1.251, 2.185, -4.369], [-0.001, 4.356, -4.362], [-1.254, 2.184, -4.376], [1.255, 0.729, -3.858], [-0.004, 2.906, -3.849], [3.777, 0.73, -3.856], [2.518, 2.903, -3.858], [1.259, 0.727, -2.313], [0.0, 2.907, -2.313], [3.777, 0.727, -2.313], [2.518, 2.907, -2.313], [2.518, 1.454, -1.799], [1.259, 3.634, -1.799], [0.0, 1.454, -1.799], [-1.259, 3.634, -1.799], [2.518, 1.454, -0.257], [1.259, 3.634, -0.257], [0.0, 1.454, -0.257], [-1.259, 3.634, -0.257], [-1.259, 2.18, 0.257], [-2.518, 4.361, 0.257], [1.259, 2.18, 0.257], [0.0, 4.361, 0.257], [-1.259, 2.18, 1.799], [-2.518, 4.361, 1.799], [1.259, 2.18, 1.799], [0.0, 4.361, 1.799], [0.0, 2.907, 2.313], [1.259, 0.727, 2.313], [2.518, 2.907, 2.313], [3.777, 0.727, 2.313], [-0.0, 2.903, 3.859], [1.256, 0.724, 3.86], [2.513, 2.906, 3.86], [3.776, 0.725, 3.853], [1.256, 3.637, 4.368], [2.519, 1.45, 4.364], [-0.005, 1.449, 4.369], [-1.26, 3.63, 4.365], [1.255, 3.636, 5.914], [2.517, 1.45, 5.911], [-0.007, 1.452, 5.916], [-1.26, 3.631, 5.929], [1.256, 2.18, 6.406], [-0.001, 4.36, 6.423], [-2.521, 4.359, 6.418], [-1.265, 2.178, 6.423], [1.256, 2.179, 7.912], [-2.52, 4.36, 8.02], [-0.001, 4.36, 8.027], [-1.26, 2.18, 8.029], [3.776, 0.727, 8.39], [1.255, 0.75, 8.496], [0.02, 2.894, 8.504], [2.493, 2.896, 8.5], [1.254, 1.147, 10.074], [0.369, 2.688, 10.085], [2.144, 2.692, 10.082], [3.767, 0.712, 10.996], [1.253, 0.252, 11.485], [-0.39, 3.125, 11.515], [2.897, 3.127, 11.512], [0.393, 0.681, 12.959], [-0.42, 2.095, 12.937], [2.931, 2.095, 12.933], [2.119, 0.682, 12.953], [2.074, 3.56, 13.037], [0.436, 3.559, 13.038], [-1.265, 2.621, 14.381], [-2.119, 4.128, 14.462], [-0.412, 4.132, 14.461], [1.257, 2.125, 15.017], [3.772, 1.666, 15.758], [4.666, 0.228, 15.896], [2.867, 0.234, 15.896], [2.875, 1.967, 17.172], [2.078, 3.392, 17.207], [-0.37, 1.971, 17.174], [0.427, 3.397, 17.212], [2.072, 0.452, 17.469], [0.425, 0.451, 17.472], [1.272, 4.021, 18.664], [2.932, 1.196, 18.76], [-0.425, 1.209, 18.763], [-1.256, 3.564, 19.551], [1.265, 3.149, 20.105], [2.121, 1.652, 20.157], [0.384, 1.666, 20.152]]}}], "notes_on_the_results": {"notes": ["at hole barriers under 0.59 eV the Fermi level is inside r²SCAN's own valence band, whose holes may hold the barrier up", "the search could add or remove atoms at the chemical potentials given, as if from a reservoir, and the interface energy includes what that gained; had the two crystals been their only source, with pure elements left over, the same cells would give 2.20 J/m², or less if those elements reacted in turn"]}, "run_times": ["structure search with the learned potential PET-MAD, 4 runs (102 to 237 atoms): 887 to 1,436 s each on 16 vCPUs (AMD EPYC, Intel Xeon).", "r²SCAN relaxation in our DFT code, 2 runs (102 to 118 atoms): 136 to 206 s each on 16 vCPUs (AMD EPYC, Intel Xeon).", "r²SCAN single point in our DFT code (102 atoms): 168 s on 16 vCPUs (AMD EPYC).", "r²SCAN single point in our DFT code (118 atoms): 36 s on 16 vCPUs (AMD EPYC)."]}